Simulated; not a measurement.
{"formula": "Ba(N3)Br", "space_group": "P2_1/m", "property": "effective masses", "method": {"name": "r²SCAN without spin–orbit coupling or phonons, as the bare bands' conductivity masses, averaged over each edge's carriers at 300 K", "program": "The DFT code and BoltzTraP2 26.3.1", "known_error": "We have no test on bands as narrow as its holes', whose masses depend strongly on the functional, and whose real carriers often hop as small polarons, while in our tests the electrons' masses of 12 semiconductors were 8% off HSE06's."}, "notes": ["A carrier's mass is the harmonic mean over directions.", "The distance to the next band is the least at one k-point, among the states within 0.1 eV of the edge.", "Coordinates of k are in the reciprocal axes of the conventional cell.", "The remaining notes are on the crystal's structure and ground state.", "r²SCAN makes azides too stable beside N₂. So an azide can seem stable though the real one would release energy by giving off N₂.", "The gap in r²SCAN is typically 20 to 30% too narrow, by our tests."], "structure": {"cell": {"a": 5.712, "b": 4.57, "c": 8.107, "beta": 101}, "sites": [["Ba", "2e", 0.1812, 0.25, 0.2503], ["N", "2e", 0.1438, 0.25, 0.8825], ["N", "2e", 0.3472, 0.25, 0.8713], ["N", "2e", 0.5482, 0.25, 0.8618], ["Br", "2e", 0.7361, 0.25, 0.4457]], "relaxed_in": "r²SCAN", "starting_structure": "a calculated one, made by putting other elements into a structure from the Materials Project or the Crystallography Open Database and relaxing it with the learned potential PET-OMat"}, "values": {"electron_mass_mₑ": 0.98, "electron_masses_by_direction_mₑ": {"at 5° from a": 0.63, "along b": 1.0, "at 5° from the normal to the ab plane": 2.0}, "electron_density_of_states_mass_mₑ": 1.1, "effective_density_of_conduction_states_at_300_K_per_cm3": 2.7e+19, "conduction_bottom_at": "zone-boundary point k = (0, 0, 0.5)", "distance_to_the_next_conduction_band_eV": 0.36, "hole_mass_mₑ": 4.3, "hole_masses_by_direction_mₑ": {"along a": 2.7, "along b": 3.8, "normal to the ab plane": 16}, "hole_density_of_states_mass_mₑ": 7.1, "effective_density_of_valence_states_at_300_K_per_cm3": 4.7e+20, "valence_top_at": "Γ", "distance_to_the_next_valence_band_eV": 0.0}, "ground_state": {"method": "r²SCAN", "program": "dft", "energy_above_hull_meV_per_atom": 30, "magnetic_order": "none"}, "run_times": {"this_property": ["r²SCAN single point with band energies (10 atoms, 48 k-points, bands at 84 k-points): 13 s on 4 vCPUs (Intel Xeon).", "r²SCAN single point with band energies, 4 runs (10 atoms, 48 k-points): from 7 s (bands at 289 k-points) to 9 s (bands at 320 k-points) on 16 vCPUs (Intel Xeon), summing to 31 s.", "BoltzTraP2, band interpolation and Boltzmann transport (10 atoms, 8 bands, 596 irreducible k-points): 9 s on 4 vCPUs (Intel Xeon).", "Together these used 9.7 vCPU-minutes."]}}